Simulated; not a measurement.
{"formula": "TiTeS", "space_group": "R-3m", "property": "relaxed structure and formation energy", "method": {"name": "r²SCAN+rVV10", "program": "dft", "known_error": "On layered crystals in our tests, it missed measured formation enthalpies by 0.08 eV per atom and volumes by 1.9% on average. Its competing phases and elements may have used any of our builds. Put on one zero, their energies agreed within 0.13 meV per atom in nine of ten, but about one magnetic run in fifty ended in another state."}, "notes": ["The values with spin–orbit coupling rest on a further run, with no atom moved. All the others leave it out.", "The hull is built from a list of measured and predicted phases of these elements, in the same method. Most of those were relaxed by a learned potential and then loosely by DFT, which in a few left the potential's cell as it was.", "In our tests the cohesive energies of 22 transition metals missed by 0.4 eV per atom on average, and a compound carries its elements' errors in proportion.", "The states at the Fermi level are averaged over about 0.1 eV.", "The formation energy is relative to ω-Ti (lower in r²SCAN+rVV10 than its usual form), trigonal Te and orthorhombic S₈."], "values": {"formation_energy_eV_per_atom": -1.184, "energy_above_hull_meV_per_atom": 20, "cohesive_energy_eV_per_atom": 4.68, "band_gap_eV": 0.0, "states_at_fermi_level_per_eV_per_atom": 0.3, "unenhanced_sommerfeld_coefficient_mJ_per_K2_per_mol_of_atoms": 0.7, "density_g_per_cm3": 4.84, "volume_Å3_per_atom": 23.74, "magnetic_order": "none", "formation_energy_with_spin_orbit_eV_per_atom": -1.182, "band_gap_with_spin_orbit_eV": 0.0, "states_at_fermi_level_with_spin_orbit_per_eV_per_atom": 0.3, "dimensions_of_bonding": 2, "is_polar": false, "nearest_neighbours_Å": {"Ti–S": 2.4, "Ti–Te": 2.79}, "neighbours": {"Ti": "3 S at 2.40 Å and 3 Te at 2.79 Å [TiS₃Te₃ octahedron, angles 80 to 97°]", "Te": "3 Ti at 2.79 Å", "S": "3 Ti at 2.40 Å"}, "shortest_distances_of_other_pairs_Å": {"Ti–Ti": 3.59}, "lowest_mixture_of_other_formulas": [{"formula": "Ti2S3", "space_group": "Cc", "share_of_atoms": 0.556, "formation_energy_eV_per_atom": -1.67, "structure_is_by_analogy": true}, {"formula": "TiTe2", "space_group": "P-3m1", "share_of_atoms": 0.333, "formation_energy_eV_per_atom": -0.83, "structure_is_from": "the Materials Project"}, {"formula": "Te", "share_of_atoms": 0.111}], "energy_above_that_mixture_meV_per_atom": 20}, "structure": {"cell": {"a": 3.589, "c": 38.314}, "sites": [["Ti", "6c", 0, 0, 0.0706], ["Te", "6c", 0, 0, 0.2139], ["S", "6c", 0, 0, 0.3723]], "relaxed_in": "r²SCAN+rVV10", "before_relaxation": {"source": "a calculated one from the Alexandria database", "space_group": "C2/m", "cell": {"a": 6.216, "b": 3.589, "c": 14.205, "beta": 98.89}, "sites": [["Ti", "4i", 0.0757, 0, 0.2105], ["Te", "4i", 0.2097, 0, 0.6541], ["S", "4i", 0.3783, 0, 0.1235]]}}, "notes_on_the_results": {"notes": ["DFT reaches this structure both by itself and after a learned potential has taken the relaxation's first steps. No distortion of lower symmetry was looked for, except any that an order of spins or orbitals brings, so the crystal may be unstable against one.", "The crystal's relaxation began in space group C2/m with 6 atoms in the primitive cell, and ended within 0.03 Å of the higher symmetry of space group R-3m.", "Through its 3 Te and 3 S, Ti shares edges with 6 Ti.", "The strongest bonds, judged by their lengths, form layers, and the shortest contact between those is S–S at 3.64 Å.", "Another structure of this formula, one from the Materials Project in space group P3m1, lies 5 meV per atom below the crystal, which counts as a tie, and has nearly the same volume.", "No lower state came from starting with parallel spins.", "It has no gap, as the valence and conduction bands overlap, by at least 0.24 eV.", "With spin–orbit coupling it has no gap, as the valence and conduction bands overlap by at least 0.25 eV. Without it there is none, as they overlap by at least 0.24 eV. The two overlaps come from different k-points, so a change in them needn't all be the coupling's."]}, "run_times": {"relaxation_and_ground_state": ["The learned potential PET-MAD, first guess at the structure, which DFT may not use (6 atoms): 14 s on 4 vCPUs (AMD EPYC).", "r²SCAN+rVV10 single point, 3 runs (6 atoms): from 10 s (240 k-points, light settings) to 13 s (64 k-points, spin-polarised) on 4 vCPUs (AMD EPYC), summing to 35 s.", "r²SCAN+rVV10 single point, 2 runs (6 atoms, 240 k-points, spin-polarised, light settings): 7 to 8 s each on 16 vCPUs (AMD EPYC).", "r²SCAN+rVV10 relaxation, 4 runs (6 atoms): from 8 s (120 k-points, 4 steps) to 14 s (240 k-points, 7 steps) on 16 vCPUs (AMD EPYC), summing to 44 s.", "r²SCAN+rVV10 single point with band energies, 2 runs (6 atoms, 363 k-points): 12 s (bands at 453 k-points) and 18 s (bands at 1,449 k-points) on 16 vCPUs (AMD EPYC).", "r²SCAN+rVV10 single point with band energies (6 atoms, 363 k-points, bands at 40 k-points): 18 s on 4 vCPUs (AMD EPYC).", "r²SCAN+rVV10 single point with density of states (6 atoms, 128 k-points, 1,024-point k-mesh for the density of states): 7 s on 16 vCPUs (AMD EPYC).", "r²SCAN+rVV10+SOC single point with density of states (6 atoms, 128 k-points, 1,024-point k-mesh for the density of states): 25 s on 16 vCPUs (AMD EPYC).", "r²SCAN+rVV10+SOC single point with band energies (6 atoms, 128 k-points, bands at 10 k-points): 9 s on 16 vCPUs (AMD EPYC).", "Together these used 39 vCPU-minutes."]}}